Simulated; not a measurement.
{"formula": "NiSbBO5", "space_group": "C2/c", "property": "band gap and magnetic moments under pressure", "method": {"name": "r²SCAN+U (U = 2.4 eV on Ni), from cells of slightly less and more volume with the shape and atoms relaxed, at 0 K", "program": "dft", "known_error": "In our tests of r²SCAN on nine mostly stiff crystals without moments, the gap's dE/d ln V was on average 1.0 eV from the measured one and its dE/dP 7 meV per GPa, though a soft crystal's error per GPa can be many times that, and those tests say nothing of a magnet's slopes."}, "notes": ["The slopes leave out spin–orbit coupling, which can change them.", "The remaining notes are on the crystal's structure and ground state.", "In our tests on oxides of divalent Mn or Ni, the gap in r²SCAN with a U was mostly too narrow, by up to 1.8 eV.", "r²SCAN+U can choose the wrong magnetic order, or give one to a crystal that really has none."], "caution": "Some of these results are doubtful; see the notes after them.", "structure": {"cell": {"a": 6.263, "b": 7.943, "c": 7.098, "beta": 115.38}, "sites": [["Ni", "4e", 0, 0.3529, 0.25], ["Sb", "4a", 0, 0, 0], ["B", "4e", 0, 0.6845, 0.25], ["O", "4e", 0, 0.1056, 0.25], ["O", "8f", 0.1238, 0.2095, 0.6563], ["O", "8f", 0.1633, 0.4361, 0.9086]], "relaxed_in": "r²SCAN+U (U = 2.4 eV on Ni)", "starting_structure": "a calculated one from the Alexandria database"}, "values": {"gap_slope_with_pressure_meV_per_GPa": null, "gap_slope_with_log_volume_eV": null, "least_direct_gap_slope_with_log_volume_eV": null, "log_moment_slope_with_log_volume": -0.03, "hydrostatic_bulk_modulus_GPa": 156}, "ground_state": {"method": "r²SCAN+U", "program": "dft", "energy_above_hull_meV_per_atom": 137, "band_gap_eV": 3.43, "band_gap_with_spin_orbit_eV": 3.41, "magnetic_order": "antiferromagnetic"}, "notes_on_the_results": {"notes": ["With 2% less and more volume (steps of 0.02 in ln V), and the shape and atoms relaxed, in the same magnetic order, the pressure changes by +3.34 and −2.91 GPa, which is a bulk modulus of 156 GPa. Each 1% of volume changes a by 0.59%, b by 0.13% and c by 0.40%, and the angles too.", "The r²SCAN+U gap changes by +49 meV when squeezed and by −92 meV when stretched. Those make no single slope. The squeezed side alone gives a dE/d ln V of −2.45 eV and the stretched side −4.60, and neither counts as a result.", "The least direct gap changes by +129 meV when squeezed and by −150 meV when stretched. Those make no single slope. The squeezed side alone gives a dE/d ln V of −6.45 eV and the stretched side −7.50, and neither counts as a result.", "The integral of the spin density's size, which is 0.25 μB per atom, changes by +0.05% when squeezed and by −0.06% when stretched, so d ln m/d ln V is −0.03.", "A small strain leads to a lower energy, so the structure may be unstable, and these results are for it with its symmetry kept."]}, "run_times": {"this_property": ["r²SCAN+U relaxation in a fixed cell, 9 runs (16 atoms, 294 k-points, spin-polarised): from 66 s (2 steps) to 2.5 min (5 steps) on 16 vCPUs (Intel Xeon), summing to 14 min.", "r²SCAN+U single point with band energies, 3 runs (16 atoms, 294 k-points, spin-polarised): from 31 s (bands at 46 k-points) to 55 s (bands at 45 k-points) on 16 vCPUs (Intel Xeon), summing to 2.0 min.", "Together these used 4.4 vCPU-hours."]}}